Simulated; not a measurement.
{"subject": "Diffusion of one Co adatom at a B step (with a triangular microfacet) of Al(111)", "series": ["Adatoms at a B step (with a triangular microfacet) of Al(111), in which the adatom changes", "Co adatoms at a B step (with a triangular microfacet) of metals' close-packed faces, in which the substrate's metal changes"], "substrate": "The cell has Al₉₆ and one adatom, in 11.28 × 13.23 Å at 90°, and is 25.3 Å high. It was cut from the fcc crystal (a = 3.990 Å in r²SCAN+rVV10), with close-packed rows along x, and its lowest 48 atoms are held. The slab is the vicinal (3 3 2) face, whose straight steps have no kinks and lie only five or six rows apart. The clean slab was relaxed in each semilocal method, also from one random shake, which found nothing lower by over 0.02 eV. No other reconstruction was tried, whatever the real face does.", "method": {"r²SCAN+rVV10": "Plane-wave PAW in the DFT code, with a cutoff of 510 eV (the middle of a smooth one), 3 × 3 k-points centred on Γ, Gaussian smearing of 0.15 eV extrapolated to zero, and a dipole correction. Spin is collinear, with a free moment. Each site and saddle is converged to 0.03 eV/Å on DFT's own forces, and each saddle's DFT curvature along its path is negative or nearly zero, unless a doubt says otherwise. Forces had an SCF tolerance of 1e-6 eV an atom, which is looser than the default. Each energy had the default, and the program's search for lower electronic states.", "PBEsol": "Converged in the same way at its own lattice constant (+0.6%), with a cutoff of 420 eV. r²SCAN+rVV10's points didn't give its barriers, so it had a search of its own, from those paths.", "RPBE": "Converged in the same way at its own lattice constant (+1.9%), with a cutoff of 420 eV. r²SCAN+rVV10's points didn't give its barriers, so it had a search of its own, from those paths.", "search": "The learned potential PET-OMat-S v1.0.0, corrected to this case's 58 r²SCAN+rVV10 points, proposed the structures. From 19 unlike places it found 5 sites and traced 7 paths between sites, and 1 exchange with one surface atom, of which DFT followed the lowest if it came within about 0.6 eV of the hops. Every energy here is DFT's, but which sites a saddle joins, and the stability of each point in other directions, rest on that corrected potential.", "left_out": "The energies have no zero-point or thermal part, and no spin–orbit coupling. The cell is neutral, and the surface has no defects but those named."}, "known_errors": ["Against 5 measured barriers along steps, r²SCAN+rVV10's median error is 35% (0.27 eV), and against 10 measured Ehrlich–Schwoebel barriers it is 0.15 eV (120% of their mean size), with 0.68 eV the worst. PBEsol's are 39% and 136%, and RPBE's 30% and 98%. Always guessing the median measured value would err by 18% and 0.05 eV (44%), so both miss our marks. It was noticed afterwards that one measured descent probably counts from a trap at the step's brink. Counted so, r²SCAN+rVV10's median error falls to 0.10 eV (85%), which still misses. Real steps have kinks, at which descent can be easier. On flat faces, mostly of metals, r²SCAN+rVV10's barriers have a median error of 26% against 87 measurements, which misses our mark of 20%.", "Against 26 measured adsorption energies of metal atoms, nearly all on metals, r²SCAN+rVV10's median error is 26% (0.53 eV; always guessing the measured median gives 15%), and it binds too strongly in 21. That misses our mark of 10%.", "A harder search from other starts, begun on another potential, was made for 7 random cases of this sort (1 slower one had not ended, and may do worse). It changed none of 27 barriers by over 0.03 eV, and 1 more had a value in only one of the searches. Rearranged structures are only met by chance, and it met one over 0.1 eV below the usual search's lowest in none of those cases.", "In 4 random cases at steps, one more layer with a finer k-mesh and more vacuum changed barriers by a mean of 0.02 eV (4% of their mean size) and at most 0.05 eV, and adsorption energies by a mean of 0.01 eV (1% or less of their mean size) and at most 0.01 eV. It changed one case's Ehrlich–Schwoebel barriers by more, from +0.09 to -0.06 eV by a hop, and from -0.07 to -0.16 by exchange. Wider terraces weren't tried. "], "meanings": "An adsorption energy is from the clean slab and the free atom, and is negative where the atom binds. The terrace's hop runs along the step, between the first and second rows behind the edge's own. A barrier for descending counts from the lowest site at the brink, or from the terrace's if the brink has none. An Ehrlich–Schwoebel barrier is the descent's saddle less that of the terrace's hop. In an exchange the adatom takes the place of an atom of the edge, and pushes it out to the step's foot. Exchange on the terrace and along the foot isn't covered, though on some (100) faces it is the terrace's easier move. Here the descents count from the brink in RPBE, but from the terrace in r²SCAN+rVV10 and PBEsol, so those barriers aren't like for like.", "doubts": ["Some of these results are doubtful; see the notes after them."], "energies_eV": {"barrier for hopping on the terrace": {"r²SCAN+rVV10": 0.138, "PBEsol": 0.265}, "barrier for hopping along the step's foot": {"PBEsol": 0.416}, "barrier for descending by a hop": {"r²SCAN+rVV10": 0.582, "PBEsol": 0.626, "RPBE": 0.362}, "Ehrlich–Schwoebel barrier, by a hop": {"r²SCAN+rVV10": 0.444, "PBEsol": 0.361}, "barrier for descending by exchange": {"PBEsol": 0.196, "RPBE": 0.011}, "Ehrlich–Schwoebel barrier, by exchange": {"PBEsol": -0.07}, "energy at the step's foot, from the terrace": {"r²SCAN+rVV10": -1.189, "PBEsol": -1.354, "RPBE": -1.132}, "adsorption energy at the step's foot": {"r²SCAN+rVV10": -4.32, "PBEsol": -5.687, "RPBE": -4.281}, "adsorption energy in the rearranged structure": {"r²SCAN+rVV10": -4.863}}, "not_found": ["The barrier for hopping on the terrace isn't given in RPBE, as RPBE's lowest route has its top at the brink, between the edge's row and the first one behind it. That route's top lies 0.18 eV above the site.", "Nor is any Ehrlich–Schwoebel barrier given in RPBE, as those count from the terrace's saddle.", "The barrier for descending by exchange isn't given in r²SCAN+rVV10. Its saddle lies 0.11 eV above the lowest site, but it begins at another site, and in r²SCAN+rVV10 the lowest way to there that was traced takes about 0.13 eV."], "agreement_between_methods": ["The barrier for hopping along the step's foot spans 0.223 eV among these 3 methods, or 41% of their mean size.", "The adsorption energy at the step's foot spans 1.406 eV among these 3 methods, or 30% of their mean size.", "Of descent by a hop and descent by exchange, descent by exchange is lower in PBEsol and RPBE.", "They agree on the sign of each energy that more than one of them gives."], "sites_and_saddles_in_r²SCAN+rVV10": {"terrace site": {"nearest_neighbours_A": "2 Al at 2.31, 1 Al at 2.52, 1 Al at 2.73", "distance_beyond_the_edge's_row_A": -4.66, "height_over_the_edge's_row_A": 1.55, "most_displaced_atom_of_the_slab": "Al, by 0.26 Å", "adatom's_Hirshfeld_moment_muB": 1.78, "cell's_moment_muB": 1.88, "change_in_the_work_function_eV": -0.09, "atoms_around_the_adatom_A": "Co 0.00 0.00 0.00; Al -1.65 0.14 -1.61; Al 1.65 0.14 -1.61; Al 0.00 2.33 -0.96; Al 0.00 -2.11 -1.74; Al 0.00 1.39 -3.65; Al -2.89 2.54 -1.13; Al 2.89 2.54 -1.13; Al -2.86 -2.26 -2.00; Al 2.87 -2.26 -2.00"}, "saddle on the terrace": {"energy_over_the_terrace_site_eV": 0.138, "nearest_neighbours_A": "1 Al at 2.35, 1 Al at 2.39, 1 Al at 2.44", "distance_beyond_the_edge's_row_A": -3.17, "height_over_the_edge's_row_A": 1.66, "most_displaced_atom_of_the_slab": "Al, by 0.24 Å", "adatom's_Hirshfeld_moment_muB": 1.9, "cell's_moment_muB": 2.01, "change_in_the_work_function_eV": -0.14, "adatom's_rough_share_of_the_motion_along_the_path": 0.59, "atoms_around_the_adatom_A": "Co 0.00 0.00 0.00; Al -1.29 1.19 -1.56; Al 0.35 -1.40 -1.90; Al 1.72 1.01 -1.40; Al -2.46 -1.28 -1.78; Al 0.26 3.37 -1.03; Al 3.17 -1.34 -1.90; Al -1.11 -0.05 -4.02"}, "saddle of the descent by a hop": {"energy_over_the_terrace_site_eV": 0.582, "nearest_neighbours_A": "2 Al at 2.26, 1 Al at 2.54", "distance_beyond_the_edge's_row_A": 0.7, "height_over_the_edge's_row_A": 1.1, "most_displaced_atom_of_the_slab": "Al, by 0.83 Å", "adatom's_Hirshfeld_moment_muB": 1.76, "cell's_moment_muB": 1.67, "change_in_the_work_function_eV": -0.11, "adatom's_rough_share_of_the_motion_along_the_path": 0.74, "atoms_around_the_adatom_A": "Co 0.00 0.00 0.00; Al -1.90 -0.54 -1.10; Al 1.90 -0.54 -1.10; Al 0.00 0.91 -2.38; Al 0.00 -2.59 -1.39; Al -1.39 -1.49 -3.65; Al 1.39 -1.49 -3.65"}, "saddle of the descent by exchange, whose barrier isn't given": {"energy_over_the_terrace_site_eV": 0.106, "nearest_neighbours_A": "2 Al at 2.38, 1 Al at 2.40", "distance_beyond_the_edge's_row_A": -1.66, "height_over_the_edge's_row_A": 1.65, "most_displaced_atom_of_the_slab": "Al, by 0.12 Å", "adatom's_Hirshfeld_moment_muB": 1.91, "cell's_moment_muB": 1.91, "change_in_the_work_function_eV": -0.16, "adatom's_rough_share_of_the_motion_along_the_path": 0.59, "atoms_around_the_adatom_A": "Co 0.00 0.00 0.00; Al 1.52 -0.44 -1.77; Al -1.53 -0.44 -1.77; Al -0.01 1.99 -1.34; Al 0.00 -2.77 -2.07; Al 2.85 1.94 -1.33; Al -2.86 1.94 -1.33; Al 0.00 0.86 -3.85"}, "site at the step's foot": {"energy_over_the_terrace_site_eV": -1.189, "nearest_neighbours_A": "1 Al at 2.20, 2 Al at 2.35, 1 Al at 2.45, 1 Al at 2.49, 1 Al at 2.54", "distance_beyond_the_edge's_row_A": 1.9, "height_over_the_edge's_row_A": -0.8, "most_displaced_atom_of_the_slab": "Al, by 0.53 Å", "adatom's_Hirshfeld_moment_muB": 0.0, "change_in_the_work_function_eV": 0.06, "atoms_around_the_adatom_A": "Co 0.00 0.00 0.00; Al 0.65 -0.76 -1.96; Al -0.88 1.89 -1.08; Al -0.94 -2.07 0.61; Al 1.84 -1.59 0.35; Al 1.85 1.48 -0.78; Al -2.11 -0.53 -1.30; Al -0.85 -3.11 -2.06; Al 3.48 -0.65 -1.71; Al -0.85 0.56 -3.82"}, "saddle along the step's foot": {"energy_over_the_terrace_site_eV": -0.605, "nearest_neighbours_A": "1 Al at 2.30, 1 Al at 2.33, 2 Al at 2.35", "distance_beyond_the_edge's_row_A": 1.9, "height_over_the_edge's_row_A": -0.67, "most_displaced_atom_of_the_slab": "Al, by 0.31 Å", "adatom's_Hirshfeld_moment_muB": 1.32, "cell's_moment_muB": 1.49, "change_in_the_work_function_eV": 0.0, "adatom's_rough_share_of_the_motion_along_the_path": 0.64, "atoms_around_the_adatom_A": "Co 0.00 0.00 0.00; Al 0.00 -2.24 0.50; Al 0.00 1.89 -1.36; Al 1.43 -0.65 -1.75; Al -1.43 -0.65 -1.75; Al 2.79 -1.94 0.34; Al -2.79 -1.94 0.34; Al 2.81 1.76 -1.27; Al -2.81 1.76 -1.27; Al 0.00 -3.10 -2.18; Al 0.00 0.56 -3.93"}, "rearranged structure": {"energy_over_the_terrace_site_eV": -1.732, "nearest_neighbours_A": "1 Al at 2.34, 1 Al at 2.35, 1 Al at 2.51, 2 Al at 2.52, 2 Al at 2.64, 1 Al at 2.65", "distance_beyond_the_edge's_row_A": -0.23, "height_over_the_edge's_row_A": -0.43, "most_displaced_atom_of_the_slab": "Al, by 2.11 Å, with its neighbours 1 Co at 2.34, 1 Al at 2.64, 1 Al at 2.67 Å", "adatom's_Hirshfeld_moment_muB": 0.0, "change_in_the_work_function_eV": 0.02, "atoms_around_the_adatom_A": "Co 0.00 0.00 0.00; Al -0.52 2.19 0.66; Al 0.01 -0.95 -2.15; Al -1.37 -2.10 0.01; Al 1.35 -2.12 0.04; Al 1.33 1.52 -1.51; Al -1.40 1.40 -1.74; Al 2.59 0.18 0.45; Al -2.61 0.25 0.40; Al 2.84 -0.90 -2.10; Al -2.86 -0.93 -2.12; Al 0.04 4.02 -1.15"}}, "clean_surface": {"work_function_eV": {"r²SCAN+rVV10": 4.13, "PBEsol": 4.11, "RPBE": 3.99}}, "free_atom": {"moment_muB": {"r²SCAN+rVV10": 3.0, "PBEsol": 3.0, "RPBE": 3.0}}, "notes_on_the_results": {"doubts": ["The search met a structure in which the atom has gone beneath the surface, or displaced or reacted with its atoms, and which is 0.54 eV lower in r²SCAN+rVV10, 0.31 eV lower in PBEsol and 0.32 eV lower in RPBE. So any barriers are those of a metastable adatom, and the barrier to that structure, which isn't given in r²SCAN+rVV10, may be lower.", "In PBEsol a path between sites leads down into a rearranged structure, on the corrected potential. It wasn't counted as a hop, so the atom may well sink or react before it hops, and no rates are given.", "The separate search in PBEsol gave a lower barrier for hopping along the step's foot. Its saddle isn't quite r²SCAN+rVV10's, so the difference may be a missed path's, and not the functional's.", "The separate search in RPBE gave a lower barrier for descending by a hop. Its saddle isn't quite r²SCAN+rVV10's, so the difference may be a missed path's, and not the functional's."]}, "run_times": ["r²SCAN+rVV10 relaxation of a bulk metal in the DFT code (1 atoms): 7 s on 8 vCPUs (AMD EPYC).", "r²SCAN+rVV10 relaxation of a clean slab (96 atoms): 130 s on 16 vCPUs (AMD EPYC).", "search for sites and paths on the learned potential PET-OMat-S v1.0.0 (97 atoms): 433 s on 8 vCPUs (AMD EPYC).", "r²SCAN+rVV10 single points that steer the search in the DFT code, 9 runs (97 atoms): 108 to 375 s each on 16 vCPUs (AMD EPYC, Intel Xeon, Intel Xeon 6975P-C).", "search for sites and paths on the learned potential PET-OMat-S v1.0.0, corrected to the DFT points so far, 18 runs (97 atoms): 193 to 963 s each on 8 vCPUs (AMD EPYC, Intel Xeon).", "r²SCAN+rVV10 points that settle a minimum, and its search for lower states, in the DFT code, 5 runs (97 atoms): 334 to 1,843 s each on 16 vCPUs (AMD EPYC, Intel Xeon).", "r²SCAN+rVV10 points that settle a saddle, and its search for lower states, in the DFT code, 8 runs (97 atoms): 400 to 2,043 s each on 16 vCPUs (AMD EPYC, Intel Xeon, Intel Xeon 6975P-C).", "r²SCAN+rVV10 single point of a clean slab, with the search for lower states, in the DFT code (96 atoms): 209 s on 16 vCPUs (AMD EPYC).", "r²SCAN+rVV10 states of a free atom in the DFT code (1 atoms): 152 s on 8 vCPUs (AMD EPYC).", "r²SCAN+rVV10 single points for the adatom's vibrations in the DFT code, 5 runs (97 atoms): 172 to 1,803 s each on 16 vCPUs (AMD EPYC, Intel Xeon).", "PBEsol relaxation of a bulk metal in the DFT code (1 atoms): 5 s on 8 vCPUs (AMD EPYC).", "PBEsol relaxation of a clean slab, 2 runs (96 atoms): 25 to 84 s each on 16 vCPUs (AMD EPYC).", "PBEsol single point of a clean slab, with the search for lower states, in the DFT code (96 atoms): 185 s on 16 vCPUs (Intel Xeon 6975P-C).", "PBEsol states of a free atom in the DFT code (1 atoms): 26 s on 8 vCPUs (AMD EPYC).", "PBEsol points that settle a minimum, and its search for lower states, in the DFT code, 4 runs (97 atoms): 179 to 390 s each on 16 vCPUs (AMD EPYC, Intel Xeon).", "PBEsol points that settle a saddle, and its search for lower states, in the DFT code, 6 runs (97 atoms): 387 to 1,096 s each on 16 vCPUs (AMD EPYC, Intel Xeon).", "PBEsol single points that steer the search in the DFT code, 5 runs (97 atoms): 63 to 575 s each on 16 vCPUs (AMD EPYC, Intel Xeon).", "RPBE relaxation of a bulk metal in the DFT code (1 atoms): 6 s on 8 vCPUs (AMD EPYC).", "RPBE relaxation of a clean slab, 2 runs (96 atoms): 47 to 169 s each on 16 vCPUs (Intel Xeon, Intel Xeon 6975P-C).", "RPBE single point of a clean slab, with the search for lower states, in the DFT code (96 atoms): 133 s on 16 vCPUs (AMD EPYC).", "RPBE states of a free atom in the DFT code (1 atoms): 30 s on 8 vCPUs (AMD EPYC).", "RPBE points that settle a minimum, and its search for lower states, in the DFT code, 2 runs (97 atoms): 260 to 341 s each on 16 vCPUs (AMD EPYC, Intel Xeon).", "RPBE points that settle a saddle, and its search for lower states, in the DFT code, 5 runs (97 atoms): 200 to 693 s each on 16 vCPUs (AMD EPYC, Intel Xeon).", "PBEsol points that settle a saddle, and its search for lower states, in the DFT code, 3 runs (97 atoms): 28 to 82 s each on one H100.", "PBEsol single points that steer the search in the DFT code, 3 runs (97 atoms): 13 to 15 s each on one H100.", "PBEsol points that settle a minimum, and its search for lower states, in the DFT code, 2 runs (97 atoms): 23 to 24 s each on one H100.", "RPBE points that settle a saddle, and its search for lower states, in the DFT code, 3 runs (97 atoms): 26 to 52 s each on one H100.", "RPBE single points that steer the search in the DFT code, 3 runs (97 atoms): 13 to 24 s each on one H100.", "RPBE points that settle a minimum, and its search for lower states, in the DFT code, 3 runs (97 atoms): 23 to 29 s each on one H100."]}